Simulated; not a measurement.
{"formula": "UMo2O8", "space_group": "Pban", "property": "orbital make-up of the electronic states", "method": {"name": "r²SCAN+U (U = 1 eV on uranium and 2.7 eV on Mo), with Löwdin's projections of the states", "program": "dft", "known_error": "We haven't tested it with a U on an f shell, and without a U another choice of orbitals often changes a share by 10 to 60% of itself, and typically moves a centre by 0.1 eV, or by 0.3 for an early metal's d and 0.7 for a metal's p."}, "notes": ["The DFT code projects the states on free atoms' orbitals, made orthogonal by Löwdin's method, and our own script averages over energy, so counts and shares are approximate.", "A shell's centre is the mean energy of the middle 80% of its filled states, over all its element's atoms, and its marks are the means around their 10% and 90% points. Its count includes its share of the bonds, so a formally empty shell has one too.", "What a shell has below the lowest energy that is counted, as in the 2s bands of N, O and F, is left out, so its count can be short.", "Energies are from the valence-band top, and states are counted down to −12 eV. A shell may have gaps between its marks, so its centre is a mean and needn't be a level. Weight in a distant band can pull a mark far out, and the centre too.", "The U lowers the filled states of the shell that it acts on and raises the empty ones, so these figures depend on its size.", "In reality the 5f states of U are much changed by spin–orbit coupling and by correlation, which are left out, so their figures are only a rough guide.", "The shares of the highest filled and the lowest empty state are means over any states that are degenerate with them. Those within 0.3 eV can differ, since a flatter band nearby can outweigh that state.", "The rest of the states lies in shells that aren't named, such as most elements' outer s, or in no orbital, as between the atoms. Most metals' empty p shells aren't projected on, so their neighbours' counts and shares take in part of that weight.", "The d shell of U is wide enough to take in part of the neighbours' states, so its weight in the filled states can be too high.", "The remaining notes are on the crystal's structure and ground state.", "The ground state's moments on uranium are the spins alone, without the orbital moments that spin–orbit coupling brings. The real moments on uranium, and their order, may be quite different, or they may vanish.", "In our tests on UO₂, CeO₂ and CeF₃, the gap in r²SCAN+U was about 1 to 3 eV too narrow (against the measured gaps in Chen and Kaltsoyannis, J. Phys. Chem. C 126, 11426, 2022; Lukens et al., Chemical Science, 2023; and Itoh et al., Journal of Luminescence, 2009).", "r²SCAN+U can choose the wrong magnetic order, or give one to a crystal that really has none."], "caution": "The crystal's structure or ground state is in some doubt; see the notes after the results.", "values": {"filled_shells": {"U 6d": {"electrons_per_atom": 1.5, "centre_eV": -4.77, "lower_mark_eV": -6.4, "upper_mark_eV": -3.4}, "U 5f": {"electrons_per_atom": 2.5, "centre_eV": -2.34, "lower_mark_eV": -4.5, "upper_mark_eV": -0.7}, "Mo 4d": {"electrons_per_atom": 3.4, "centre_eV": -5.48, "lower_mark_eV": -7.1, "upper_mark_eV": -1.7}, "O 2p": {"electrons_per_atom": 4.7, "centre_eV": -4.08, "lower_mark_eV": -6.5, "upper_mark_eV": -2.3}}, "shares_within_0.3_eV_of_the_valence_band_top_percent": {"Mo 4d": 68, "O 2p": 23, "U 5f": 6, "U 6d": 1, "the rest": 3}, "shares_within_0.3_eV_of_the_conduction_band_bottom_percent": {"Mo 4d": 38, "U 5f": 35, "O 2p": 22, "U 6d": 1, "the rest": 3}, "shares_of_the_highest_filled_state_percent": {"Mo 4d": 65, "O 2p": 26, "U 5f": 4, "U 6d": 1, "the rest": 4}, "shares_of_the_lowest_empty_state_percent": {"Mo 4d": 51, "O 2p": 28, "U 5f": 17, "the rest": 3}}, "structure": {"origin_choice": 2, "cell": {"a": 7.34, "b": 20.141, "c": 4.132}, "sites": [["U", "4i", 0.25, 0.0131, 0], ["Mo", "8m", 0.0025, 0.6607, 0.0943], ["O", "4g", 0.05, 0.25, 0], ["O", "4i", 0.25, 0.1334, 0], ["O", "4i", 0.25, 0.6733, 0], ["O", "4j", 0.25, 0.0146, 0.5], ["O", "8m", 0.0026, 0.6597, 0.5051], ["O", "8m", 0.0373, 0.5635, 0.0078]], "relaxed_in": "r²SCAN+U (U = 1 eV on uranium and 2.7 eV on Mo)", "starting_structure": "a measured one from the Crystallography Open Database"}, "ground_state": {"method": "r²SCAN+U", "program": "dft", "energy_above_hull_meV_per_atom": 0, "magnetic_order": "antiferromagnetic"}, "notes_on_the_results": {"notes": ["The remaining notes are on the crystal's structure and ground state.", "The electrons with a U may settle in several states, and this is the lowest that a search found in this cell."]}, "run_times": {"this_property": ["r²SCAN+U single point with density of states (88 atoms, 36 k-points, 168-point k-mesh for the density of states, spin-polarised): 20 min on 16 vCPUs (AMD EPYC)."]}}